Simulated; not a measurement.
{"formula": "IrInGa2", "space_group": "Cmcm", "property": "Mössbauer parameters", "of": {"nucleus": "193Ir"}, "method": {"name": "r²SCAN", "program": "dft", "known_error": "These runs use's own PAW data, which differ from the ground state's."}, "notes": ["Spin–orbit coupling is left out, which can move the gradients at and beside Ir and In. In our tests it moved some heavy elements' by next to nothing, and Bi's in Bi₂Se₃ by over half."], "values": {"sites": {"Ir": {"isomer_shift_mm_per_s": -0.18, "quadrupole_splitting_mm_per_s": -2.92, "Vzz_1e21_V_per_m2": -17.4, "asymmetry": 0.73, "Vzz_axis": "along c"}}}, "structure": {"cell": {"a": 3.751, "b": 9.351, "c": 8.013}, "sites": [["Ir", "4c", 0, 0.2245, 0.25], ["In", "4c", 0, 0.9412, 0.25], ["Ga", "8f", 0, 0.3527, 0.5429]], "relaxed_in": "r²SCAN", "starting_structure": "a calculated one from the Alexandria database"}, "ground_state": {"method": "r²SCAN", "program": "dft", "energy_above_hull_meV_per_atom": 29, "magnetic_order": "none"}, "notes_on_the_results": {"notes": ["The parameters are for atoms at rest. Velocities are for the γ ray of 73 keV. The splitting has the sign of eQVzz, for the ground level's tabulated quadrupole moment Q of +751 mb (Stone, IAEA, INDC(NDS)-0833, 2021).", "By Löwdin's projections in the DFT code, Ir's d orbitals hold 8.16 electrons, and dxy + dx²−y² − (dxz + dyz)/2 − dz² is +0.04, with z along the axis of Vzz. These counts move charge from anions to cations, so they compare only between sites with like neighbours, and to about 0.03 electron. A positive imbalance makes Vzz more positive, but uneven p orbitals, which aren't counted, often outweigh it.", "The isomer shift is against Ir metal, from the density at the nucleus by a straight line that is fitted to the measured shifts of 7 sites. So few sites make the known error itself unsure, and five of them are complex ions, which we calculated in salts of our own choice."]}, "run_times": {"this_property": ["r²SCAN single point with electric field gradients (8 atoms, 2,916 k-points): 2.1 min on 4 vCPUs (Intel Xeon).", "r²SCAN single point with electric field gradients on a coarser k-mesh as a check (8 atoms, 1,512 k-points): 25 s on 4 vCPUs (Intel Xeon).", "r²SCAN single point (8 atoms, 640 k-points): 32 s on 4 vCPUs (AMD EPYC).", "Together these used 12 vCPU-minutes."]}}